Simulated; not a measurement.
{"formula": "La2BiNF", "space_group": "I-4m2", "property": "electric field gradients and quadrupole couplings", "method": {"name": "r²SCAN", "program": "dft", "known_error": "In our tests on 74 crystals, 83 quadrupole couplings of various elements lay typically 10% from the measured ones, and within 25% four times in five, though small ones can be far off."}, "notes": ["The gradients are for atoms at rest. Vzz is the tensor's principal value of largest size. A coupling is the size of eQVzz/h, for the isotope's tabulated quadrupole moment Q (Stone, IAEA, INDC(NDS)-0833, 2021, and for Bi arXiv:2503.19488). The gradients are calculated with harder PAW data than usual, which can change the gradients at elements other than Bi by about a tenth.", "Spin–orbit coupling is left out, which can move the gradients at and beside Bi. In our tests it moved some heavy elements' by next to nothing, and Bi's in Bi₂Se₃ by over half."], "caution": "Some of these results are doubtful; see the notes after them.", "values": {"sites": {"La": {"Vzz_1e21_V_per_m2": -11.1, "asymmetry": 0.64, "isotope": "139La", "quadrupole_coupling_size_MHz": 55.4, "highest_NQR_line_MHz": 11.4}, "Bi": {"Vzz_1e21_V_per_m2": -75.4, "asymmetry": 0.0, "Vzz_axis": "along c", "isotope": "209Bi", "quadrupole_coupling_size_MHz": 770, "highest_NQR_line_MHz": 128}, "N": {"Vzz_1e21_V_per_m2": 0.0}, "F": {"Vzz_1e21_V_per_m2": 1.56, "asymmetry": 0.0}}}, "structure": {"cell": {"a": 4.084, "c": 14.402}, "sites": [["La", "4e", 0, 0, 0.3392], ["Bi", "2a", 0, 0, 0], ["N", "2c", 0, 0.5, 0.25], ["F", "2d", 0, 0.5, 0.75]], "relaxed_in": "r²SCAN", "starting_structure": "a calculated one from the Alexandria database"}, "ground_state": {"method": "r²SCAN", "program": "dft", "energy_above_hull_meV_per_atom": 42, "magnetic_order": "none"}, "notes_on_the_results": {"notes": ["By Löwdin's projections, Bi's p orbital along the axis of Vzz holds 1.44 electrons, and the two across it 1.16 each on average. These counts move charge from anions to cations, so they compare only between sites with like neighbours, and to about 0.03 electron. In our tests such counts followed large changes of a gradient, but not always those of about 10%.", "At N, Vzz is under 0.005 in size, and is counted as zero.", "At La and F, a coarser mesh of k-points may change the gradient by up to a quarter, or by 0.04 × 10²¹ V/m² where it is small."]}, "run_times": {"this_property": ["r²SCAN single point with electric field gradients, 2 runs (5 atoms, 800 eV cutoff): 54 s (1,728 k-points) and 78 s (3,200 k-points) on 4 vCPUs (AMD EPYC).", "r²SCAN single point (5 atoms, 800 k-points): 19 s on 4 vCPUs (AMD EPYC).", "Together these used 10 vCPU-minutes."]}}